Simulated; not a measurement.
{"formula": "Cu2VO3(AsO4)", "space_group": "Cm", "property": "altermagnetism and spin splitting", "method": {"name": "r²SCAN+U (U = 3 eV on Cu and 1 eV on V)", "program": "dft", "known_error": "Its classing of a given order agreed with a second analysis for all 137 antiferromagnets in our tests, so it is as sure as the calculated order and structure."}, "notes": ["These values belong to the calculated collinear order, which may well not be the real one, and another order would have others.", "The remaining notes are on the crystal's structure and ground state.", "In our tests on ten oxides and oxychlorides of divalent Cu, the gap in r²SCAN with a U missed measured ones by 0.4 eV on average, and was from 1.0 too narrow to 0.4 too wide.", "r²SCAN+U can choose the wrong magnetic order, or give one to a crystal that really has none."], "caution": "The crystal's structure or ground state is in some doubt; see the notes after the results.", "structure": {"cell": {"a": 7.121, "b": 8.221, "c": 4.983, "beta": 110.54}, "sites": [["Cu", "4b", 0, 0.1851, 0], ["V", "2a", 0.3318, 0, 0.5382], ["As", "2a", 0.7569, 0, 0.356], ["O", "2a", 0.111, 0, 0.235], ["O", "2a", 0.5281, 0, 0.3986], ["O", "2a", 0.9323, 0, 0.6864], ["O", "4b", 0.2532, 0.3294, 0.1638], ["O", "4b", 0.3452, 0.1638, 0.7361]], "relaxed_in": "r²SCAN+U (U = 3 eV on Cu and 1 eV on V)", "starting_structure": "a calculated one from the Open Quantum Materials Database"}, "values": {"is_altermagnet": false, "largest_spin_moment_within_a_sphere_μB": 0.73, "best_other_order_less_best_altermagnet_meV_per_magnetic_atom": -0.8}, "ground_state": {"method": "r²SCAN+U", "program": "dft", "energy_above_hull_meV_per_atom": 9, "magnetic_order": "antiferromagnetic"}, "notes_on_the_results": {"notes": ["In the calculated order, spins are opposed in all of the Cu–Cu pairs at 3.04 Å and in all at 3.72 Å. The real crystal's pattern can be another.", "It isn't an altermagnet, since a translation takes one spin's atoms to the other's, which makes the two spins' bands the same at every k-point. Of the orders that were searched, the best altermagnet lies 0.8 meV per Cu higher. That compares the best order of each sort on the structure and k-points of the search's rougher runs, and so leaves out what each gains by relaxing.", "The remaining notes are on the crystal's structure and ground state.", "The crystal's relaxation moved far from the starting structure."]}}